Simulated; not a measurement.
{"formula": "MgAg4Zn2", "space_group": "I4/mmm", "property": "relaxed structure and formation energy", "method": {"name": "r²SCAN", "program": "dft", "known_error": "On alloys and other crystals with few anions or none in our tests, it missed measured formation enthalpies by 0.05 eV per atom and volumes by 1.5% on average. Its competing phases and elements may have used any of our builds. Put on one zero, their energies agreed within 0.13 meV per atom in nine of ten, but about one magnetic run in fifty ended in another state."}, "notes": ["A learned potential took the relaxation's first steps, and DFT finished it. No distortion of lower symmetry was looked for, except any that an order of spins or orbitals brings, so the crystal may be unstable against one.", "The hull is built from a list of measured and predicted phases of these elements, in the same method. Most of those were relaxed by a learned potential and then loosely by DFT, which in a few left the potential's cell as it was.", "In our tests the cohesive energies of 22 transition metals missed by 0.4 eV per atom on average, and a compound carries its elements' errors in proportion.", "The states at the Fermi level are averaged over about 0.1 eV.", "The formation energy is relative to hcp Mg, fcc Ag and hcp Zn.", "Our list of phases has no other structure of this formula, so none was compared."], "structure": {"cell": {"a": 6.772, "c": 5.272}, "sites": [["Mg", "2a", 0, 0, 0], ["Ag", "8h", 0.2959, 0.2959, 0], ["Zn", "4d", 0, 0.5, 0.25]], "relaxed_in": "r²SCAN", "before_relaxation": {"source": "a calculated one from the Alexandria database", "space_group": "C2/m", "cell": {"a": 8.64, "b": 6.7, "c": 5.351, "beta": 125.91}, "sites": [["Mg", "2a", 0, 0, 0], ["Ag", "8j", 0.2017, 0.2074, 0.7038], ["Zn", "4i", 0.4999, 0, 0.2453]]}}, "values": {"formation_energy_eV_per_atom": -0.021, "energy_above_hull_meV_per_atom": 77, "cohesive_energy_eV_per_atom": 2.33, "band_gap_eV": 0.0, "states_at_fermi_level_per_eV_per_atom": 0.31, "unenhanced_sommerfeld_coefficient_mJ_per_K2_per_mol_of_atoms": 0.73, "density_g_per_cm3": 8.06, "volume_Å3_per_atom": 17.27, "magnetic_order": "none", "dimensions_of_bonding": 3, "is_polar": false, "nearest_neighbours_Å": {"Zn–Zn": 2.64, "Ag–Ag": 2.76, "Mg–Ag": 2.83}, "neighbours": {"Mg": "12 Ag (4 at 2.83 and 8 at 3.28 Å)", "Ag": "4 Ag (2 at 2.76 and 2 at 2.78 Å), 4 Zn at 2.77 Å and 3 Mg (1 at 2.83 and 2 at 3.28 Å)", "Zn": "2 Zn at 2.64 Å and 8 Ag at 2.77 Å"}, "shortest_distances_of_other_pairs_Å": {"Mg–Zn": 3.63}, "lowest_mixture_of_other_formulas": [{"formula": "MgAg3", "space_group": "Cmcm", "share_of_atoms": 0.464, "formation_energy_eV_per_atom": -0.13, "structure_is_by_analogy": true}, {"formula": "Ag6Zn7", "space_group": "R-3m", "share_of_atoms": 0.456, "formation_energy_eV_per_atom": -0.052, "structure_is_from": "Alexandria"}, {"formula": "Mg2AgZn3", "space_group": "R-3m", "share_of_atoms": 0.081, "formation_energy_eV_per_atom": -0.176, "structure_is_from": "Alexandria"}], "energy_above_that_mixture_meV_per_atom": 77}, "notes_on_the_results": {"notes": ["The crystal's relaxation began in space group C2/m with 7 atoms in the primitive cell, and ended within 0.03 Å of the higher symmetry of space group I4/mmm.", "No lower state came from starting with parallel spins."]}, "run_times": {"relaxation_and_ground_state": ["The learned potential PET-MAD, first guess at the structure, which DFT may not use (7 atoms): 14 s on 4 vCPUs (AMD EPYC).", "r²SCAN single point, 5 runs (7 atoms): from 9 s (80 k-points, spin-polarised) to 18 s (768 k-points) on 4 vCPUs (AMD EPYC), summing to 59 s.", "r²SCAN relaxation, 2 runs (7 atoms, 8 steps): 13 s (7×7×7 k-mesh) and 21 s (768 k-points) on 16 vCPUs (AMD EPYC).", "r²SCAN single point with band energies (7 atoms, 360 k-points, bands at 317 k-points): 12 s on 16 vCPUs (AMD EPYC).", "Together these used 17 vCPU-minutes."]}}